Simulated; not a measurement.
{"formula": "Sc4PdCu3", "space_group": "P4/mmm", "property": "orbital make-up of the electronic states", "method": {"name": "r²SCAN, with Löwdin's projections of the states", "program": "our DFT code", "known_error": "In our tests on 61 crystals, our DFT code and VASP agreed within 0.05 eV on a centre and 1 point on a share nine times in ten, but another choice of orbitals often changes a share by 10 to 60% of itself, and typically moves a centre by 0.1 eV, or by 0.3 for an early metal's d and 0.7 for a metal's p."}, "notes": ["Our DFT code projects the states on free atoms' orbitals, made orthogonal by Löwdin's method, and our own script averages over energy, so counts and shares are approximate.", "A shell's centre is the mean energy of the middle 80% of its filled states, over all its element's atoms, and its marks are the means around their 10% and 90% points. Its count includes its share of the bonds, so a formally empty shell has one too.", "Energies are from the Fermi level, and states are counted down to −12 eV, or −17 for Sc 3d. A shell may have gaps between its marks, so its centre is a mean and needn't be a level. Weight in a distant band can pull a mark far out, and the centre too.", "Densities of states are of both spins, and are converged to about 5%, except beside narrow peaks and in dips. Those at the Fermi level are averaged over about 0.1 eV, so beside a steep edge they take in its tail.", "The rest of the states lies in shells that aren't named, such as most elements' outer s, or in no orbital, as between the atoms. Most metals' empty p shells aren't projected on, so their neighbours' counts and shares take in part of that weight.", "The d shell of Sc is wide enough to take in part of the neighbours' states, so its weight in the filled states and at the Fermi level can be too high."], "structure": {"cell": {"a": 3.254, "c": 12.989}, "sites": [["Sc", "2g", 0, 0, 0.1282], ["Sc", "2g", 0, 0, 0.3757], ["Pd", "1c", 0.5, 0.5, 0], ["Cu", "1d", 0.5, 0.5, 0.5], ["Cu", "2h", 0.5, 0.5, 0.2522]], "relaxed_in": "r²SCAN", "starting_structure": "a calculated one from the Alexandria database"}, "values": {"filled_shells": {"Sc 3d": {"electrons_per_atom": 1.9, "centre_eV": -2.02, "lower_mark_eV": -4.3, "upper_mark_eV": -0.2}, "Pd 4d": {"electrons_per_atom": 9.3, "centre_eV": -3.69, "lower_mark_eV": -4.5, "upper_mark_eV": -2.6}, "Cu 3d": {"electrons_per_atom": 9.7, "centre_eV": -3.36, "lower_mark_eV": -3.9, "upper_mark_eV": -2.8}}, "states_at_the_fermi_level_per_eV_per_atom": 0.68, "mean_states_per_eV_per_atom_in_ranges_from_the_fermi_level": {"−1.5 to 0 eV": 0.56, "−0.3 to 0 eV": 0.67, "0 to 0.3 eV": 0.68, "0 to 1.5 eV": 0.93}, "shares_at_the_fermi_level_percent": {"Sc 3d": 59, "Cu 3d": 7, "Pd 4d": 3, "the rest": 31}, "states_at_the_fermi_level_per_eV_per_atom_of_its_element": {"Sc 3d": 0.8, "Pd 4d": 0.18, "Cu 3d": 0.12}}, "ground_state": {"method": "r²SCAN", "program": "our DFT code", "energy_above_hull_meV_per_atom": 3, "magnetic_order": "none"}, "notes_on_the_results": {"notes": ["Within 1.5 eV of the Fermi level the density of states, per eV and atom and averaged over about 0.1 eV, is highest (1.50) at +0.65 eV. It stays above half of that from +0.38 to +1.08 eV. Within 1.5 eV of the Fermi level it is lowest (0.25) at the lower end of that range."]}, "run_times": {"this_property": ["Our DFT code, r²SCAN single point with density of states (8 atoms, 363 k-points, 2,000-point k-mesh for the density of states): 35 s on 4 vCPUs (AMD EPYC)."]}}